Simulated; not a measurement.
{"formula": "Ti8S3", "space_group": "C2/m", "property": "surface energy and work function", "of": {"face": "(1 0 0)", "terminations": ["Ti, with Ti at 0.22 Å and Ti at 0.38 Å beneath it as cut", "2 S, with Ti at 0.16 Å beneath it as cut"]}, "method": {"name": "r²SCAN on a slab", "program": "dft", "known_error": "In our r²SCAN tests on four faces of Fe and Ni, work functions were 0.25 to 1.0 eV too low, and Fe's mean surface energy matched measurement; other magnets' are untested."}, "notes": ["The slab was started in the crystal's magnetic order, and no other was tried at the face.", "The surface stress is rough: in our test on one face of a metal, it went from 0.8 to 1.9 N/m with the mesh and the thickness.", "The moments are sizes, for each element's outermost atoms, however deep those lie. Each is within a sphere whose radius is about 0.4 of its atom's shortest bond, so a change in that bond at the face changes the value by that alone.", "The cut breaks 36.1 Ti–Ti (2.79 to 3.40 Å) and 22.0 Ti–S (2.43 to 2.97 Å) bonds per nm², for the two new faces together.", "The slab's two sides differ, so its energy and stress are their means, and any pair of numbers is in the order of the terminations.", "The slab is bare and stoichiometric. A learned potential (PET-OMat) chose its cut and starting positions, from which r²SCAN relaxed it, with its middle held. A reconstruction may have been missed, and no other thickness was tried.", "The remaining notes are on the crystal's structure and ground state.", "r²SCAN can give a metal moments that are too large, or that the real one lacks, and can choose the wrong order."], "caution": "The crystal's structure or ground state is in some doubt; see the notes after the results.", "structure": {"cell": {"a": 24.967, "b": 3.317, "c": 19.18, "beta": 122.84}, "sites": [["Ti", "4i", 0.0092, 0, 0.4119], ["Ti", "4i", 0.0111, 0, 0.9256], ["Ti", "4i", 0.0602, 0, 0.7807], ["Ti", "4i", 0.1527, 0, 0.7017], ["Ti", "4i", 0.1632, 0, 0.3445], ["Ti", "4i", 0.2001, 0, 0.9684], ["Ti", "4i", 0.2345, 0, 0.5405], ["Ti", "4i", 0.2821, 0, 0.8929], ["Ti", "4i", 0.2957, 0, 0.3726], ["Ti", "4i", 0.3042, 0, 0.75], ["Ti", "4i", 0.3291, 0, 0.1618], ["Ti", "4i", 0.3781, 0, 0.5689], ["Ti", "4i", 0.4051, 0, 0.0851], ["Ti", "4i", 0.4213, 0, 0.9288], ["Ti", "4i", 0.4315, 0, 0.4444], ["Ti", "4i", 0.4496, 0, 0.7777], ["S", "4i", 0.0542, 0, 0.3231], ["S", "4i", 0.107, 0, 0.1847], ["S", "4i", 0.1289, 0, 0.5324], ["S", "4i", 0.1302, 0, 0.0284], ["S", "4i", 0.257, 0, 0.2206], ["S", "4i", 0.4277, 0, 0.3092]], "relaxed_in": "r²SCAN", "starting_structure": "a measured one from the Crystallography Open Database", "slab": {"atoms": 44, "thickness_A": 10.5, "surface_cell": {"a": 3.32, "b": 19.18, "gamma": 90.0}}}, "values": {"mean_surface_energy_J_per_m2": 1.74, "work_function_eV": [3.83, 3.67], "mean_tensile_surface_stress_averaged_over_directions_N_per_m": 1.3, "outer_atoms_move_out_from_slab_middle_A": [{"Ti": -0.18}, {"S": 0.01}], "moment_within_spheres_of_topmost_atoms_μB": [{"Ti": 0.66}, {"Ti": 0.79}], "their_moment_within_spheres_in_the_crystal_μB": [{"Ti": 0.07}, {"Ti": 0.05}]}, "ground_state": {"method": "r²SCAN", "program": "dft", "energy_above_hull_meV_per_atom": 9, "magnetic_order": "ferrimagnetic", "kind_of_order_is_decided_in_this_method": false}, "notes_on_the_results": {"notes": ["Another cut of this face gives 1.71 J/m², as the mean of its two sides.", "The remaining notes are on the crystal's structure and ground state.", "The magnetic order is undecided, since the lowest states are too close to rank with confidence."]}, "run_times": {"this_property": ["The learned potential PET-OMat, first guess at the structure, which DFT may not use (44 atoms): 7 s on 4 vCPUs (AMD EPYC).", "The learned potential PET-OMat, screening and relaxations of candidate slabs, 4 runs: from 2.4 min (at most 96 atoms, 1 face) to 6.1 min (at most 96 atoms, 9 faces) on 16 vCPUs (AMD EPYC), summing to 16 min.", "r²SCAN relaxation in a fixed cell, 6 runs (44 atoms, spin-polarised, cell with vacuum): from 5.8 min (33 k-points, 5 steps) to 13 min (33 k-points, 8 steps) on 16 vCPUs (AMD EPYC), summing to 50 min.", "r²SCAN single point, 9 runs (44 atoms, spin-polarised): from 4.6 min (51 k-points, cell with vacuum) to 11 min (425 k-points) on 16 vCPUs (AMD EPYC), summing to 66 min.", "Together these used 35 vCPU-hours.", "These runs were for 6 cuts of its faces together."]}}